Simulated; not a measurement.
{"what": "Modifying a surface, as before an etch: O replaced by 2 F, on fluorinated anatase TiO₂(101), with 5.2 terminal F and 5.2 bridging F per nm²", "coverage": "6 exchanges in the cell, which is 5.2 per nm², or 1 for each (1×1) cell of the unreconstructed face", "series": "The coverage changes, through 1, 2, 3, 4 and 6 in the cell.", "method": "Plane-wave PAW DFT in our DFT code, with a smooth cutoff centred on 570 eV, a Γ-centred 2×2 mesh, a dipole correction, and Gaussian smearing of 0.02 eV, extrapolated to zero. Slabs and gases were relaxed in r²SCAN+rVV10. RPBE, rev-vdW-DF2 and HSE06 are single points on the r²SCAN+rVV10 structures and lattice, and of those only rev-vdW-DF2 has dispersion. The cell keeps the untreated lattice, so a modified layer can be strained. Energies have no zero-point, thermal or spin–orbit terms, and none is a barrier. Each slab's energy had a search for lower electronic states, spin-polarised ones included (a lighter one in HSE06). Each gas is the lowest of a few shapes, in each functional's own lowest spin, which needn't be the measured ground state.", "starting_surface": "Ti₄₈F₂₄O₈₄, over 116.0 Å². The slab was cut from the bulk crystal, with 4 corrugated layers, of which the lowest is held. Some of the top layer's O were each exchanged for two F, at places that were sought with the learned potential PET-MAD and ranked in r²SCAN+rVV10. Its back has the same ending, which is held too.", "search": "Basin hopping with short anneals, on the learned potentials PET-MAD-XS and PET-MAD-S (1.6), which have no spin, tried 18,669 structures, with the added atoms on the surface, in its bonds and beneath it. From the lowest, 200 more were tried on another learned potential. The surface's own atoms could move, but none was added or lost beyond the exchange, which fixes only the net composition. A structure didn't count if a molecule had come off, if two like added atoms had bonded, if one lay among the held atoms, or if it stood over 6 Å above the starting top. DFT calculated 17 of them and relaxed 3, with PET-MAD-S choosing the optimiser's steps. The lowest in this cell needn't be the real surface's form, nor one that it can reach.", "known_errors": "This surface's values haven't been checked against measurements. On elemental metals, r²SCAN+rVV10 overbound 14 measured adatoms by a mean 12% of their bonds (0.41 eV), and RPBE erred by 5%. Against nine measured enthalpies of reactions among main-group gases, the bare electronic energies were off by a mean 2% (0.16 eV) in r²SCAN+rVV10, 8% in RPBE, 5% in rev-vdW-DF2 and 2% in HSE06. Against four of tungsten's fluorides, which also lack spin–orbit coupling, r²SCAN+rVV10 overbound by a mean 7% (0.9 eV). Removal energies haven't been checked against measurements, and aren't etch rates. They can jump by several eV between coverages, with how well the hole heals. Of about 1,600 whose remaining atoms another calculation also reached, a fifth were over 10% lower with the rest in its lowest known form. RPBE's removal energies can be far below the others'. In one test each on Si, TiN and HfO₂, relaxing the slabs in RPBE at its own volume raised them by 1, 5 and 19% (up to 0.65 eV), which closed under a fifth of that difference. A second search, twice as hard and from another seed, ended over 0.05 eV a cell above or below the first in 3 of 78 plain overlayers, and in 33 of 76 rebuilt layers. Those 33 differed by a median 3% of the mean reaction energy (0.04 eV), and four by over 10%. On the same structures and one k-point, VASP differed from our DFT code by a mean 0.7% in both 173 reaction energies (0.01 eV) and 100 removal energies (0.03 eV). Lower structures can still have been missed. A rebuilt layer's shift of levels depends on the structure that its search ended in, which all the methods share. In 76 such layers a second search moved it by a mean 22% (0.24 eV) in r²SCAN+rVV10, and by up to 2 eV, with a change of sign. It moved 78 plain overlayers' shifts by a mean 4%, and seven of those by 0.05 to 0.5 eV.", "lowest_structure_in_r²SCAN+rVV10": "Back bonds broken in the cell, besides those of the atoms that were exchanged: 24 (6 of them to the starting surface's bridging OH, NHₓ or F). Added atoms that lie beneath a neighbour: 0. Atoms other than H, N, O, S and halogens that lie over 1.2 Å from the starting places that they best match: 6 Ti (up to 3.0 Å; 6 lifted by over 1.5 Å, and at most 2.2). New bonds among the surface's own atoms: 6 Ti–F and 12 Ti–O.", "reaction_energies_eV (negative is downhill)": [{"reaction": "O(surface) + 2 HF(g) → 2 F(surface) + H₂O(g)", "mean_from_the_starting_surface": {"r²SCAN+rVV10": -0.89, "RPBE": -0.96, "rev-vdW-DF2": -0.8, "HSE06": -0.8}, "methods_on_its_sign": "they agree", "mean_from_4_to_6_in_the_cell": {"r²SCAN+rVV10": -1.03, "RPBE": -1.38, "rev-vdW-DF2": -1.0, "HSE06": -0.98}}, {"reaction": "O(surface) + F₂(g) → 2 F(surface) + 1/2 O₂(g)", "mean_from_the_starting_surface": {"r²SCAN+rVV10": -4.03, "RPBE": -4.0, "rev-vdW-DF2": -3.79, "HSE06": -4.0}, "methods_on_its_sign": "they agree"}], "taking_off_an_atom": {"about": "The energy to take one atom of the surface into the gas, alone or with ligands from within 5 Å. PET-MAD-S ranked up to 12 unlike atoms that have enough within that reach, mostly with only their own and the nearest others, and DFT relaxed what the easiest of those left behind. That had no further search, so each value is an upper bound on its reaction's energy in this cell. A lone atom was taken from a modified site. Bonds and moves are net changes, since a like atom can drop into the hole. Only these products were tried.", "from_this_surface": [{"leaves_as": "TiF₄(g)", "its_unpaired_electrons_in_r²SCAN+rVV10": 0, "energy_eV": {"r²SCAN+rVV10": 4.13, "RPBE": 1.35, "rev-vdW-DF2": 3.3, "HSE06": 2.88}, "methods_on_the_sign": "they agree", "bonds_cut": {"Ti–O": 3, "Ti–F": 4}, "its_ligands": "It had 3 of its 4 ligands, and took 1 from other atoms.", "atoms_tried": 2, "largest_move_of_the_rest_Å": 0.67}]}, "the_modified_layer": {"about": "All in r²SCAN+rVV10, as means over each group. For the surface's own atoms, two numbers are the values before and after the modification. Bonds are judged by distance. A back bond joins two of the starting surface's atoms, other than H and terminal groups, and counts as broken once it's 25% longer or another atom has gone into it. ICOHP (more negative for a stronger covalent bond, and not a bond energy) and the bond order ICOBI come from our DFT code's own, still provisional projection, and compare only between bonds of the same elements. Bader's charges are left out where their basins are in doubt. Löwdin's depend on the projection, and show only trends. The starting surface already has atoms like the added ones, so which count as added, here and in the structure, goes only by matching their places, and differs from the net change. That also counts any contact that has only slipped across our limit for a bond, with hardly a move.", "added_atoms": [{"atoms": "6 F, bonded to 2 Ti", "height_over_those_Å": 1.12, "Bader_charge_e": -0.71, "Löwdin_charge_e": -0.47, "F–Ti": {"length_Å": 1.992, "ICOHP_eV": -3.21, "ICOBI": 0.39}}, {"atoms": "6 F, bonded to 1 Ti", "height_over_those_Å": 1.68, "Bader_charge_e": -0.56, "Löwdin_charge_e": -0.33, "F–Ti": {"length_Å": 1.737, "ICOHP_eV": -6.68, "ICOBI": 1.02}}], "net_change_in_the_count_of_F_atoms, by_their_bonds_to_atoms_other_than_H": {"F with 2": 12}, "lowest_and_highest_added_atom_over_the_starting_top_Å": [-4.62, 1.13], "mean_distance_to_the_nearest_like_added_atom_Å": {"F": 3.78}, "the_surface's_atoms": [{"atoms": "12 Ti, bonded to 1 F of the added atoms", "rise_Å": 0.02, "Bader_charge_e": [2.37, 2.38], "change_of_Löwdin_charge_e": 0.03, "back_bonds_an_atom": {"before": 6.0, "kept": 5.0, "lost_in_the_exchange": 1.0}, "kept_back_bonds": {"to": "O", "length_Å": [1.941, 1.938], "ICOHP_eV": [-4.3, -4.39], "ICOBI": [0.626, 0.652]}}, {"atoms": "6 lifted Ti, bonded to 1 F of the added atoms", "rise_Å": 2.21, "Bader_charge_e": [2.38, 2.44], "change_of_Löwdin_charge_e": 0.11, "back_bonds_an_atom": {"before": 6.0, "kept": 3.0, "broken": 2.0, "lost_in_the_exchange": 1.0, "new": {"O": 1.0}}, "kept_back_bonds": {"to": "F, O", "length_Å": [1.948, 1.983], "ICOHP_eV": [-4.02, -3.68], "ICOBI": [0.554, 0.524]}}], "broken_back_bonds_in_the_cell": 24}, "levels_eV": {"about": "The edges are the highest filled and lowest empty levels on the mesh, from the vacuum over the top face. The whole slab's are often states of its untreated back, so the upper half's take only levels with a third or more of their weight above about the starting slab's middle, and can jump by 1 eV or more as a level crosses that share. They are a thin slab's, which may be surface states, and aren't the bulk's ionisation energy or electron affinity.", "edges": {"r²SCAN+rVV10": {"before": {"whole_slab": [-9.61, -6.77], "upper_half": [-9.61, -6.77]}, "after": {"whole_slab": [-9.54, -6.68], "upper_half": [-9.54, -6.68]}}, "HSE06": {"before": {"whole_slab": [-10.49, -6.5], "upper_half": [-10.49, -6.5]}, "after": {"whole_slab": [-10.39, -6.4], "upper_half": [-10.39, -6.4]}}}, "rise_of_the_vacuum_level_over_the_held_atoms'_potential": {"r²SCAN+rVV10": 0.02, "RPBE": 0.02, "rev-vdW-DF2": 0.02, "HSE06": 0.02}}, "other_structures": {"others_that_r²SCAN+rVV10_relaxed_to_within_0.01_to_0.2_eV_a_cell": 0}, "structure": {"about": "Relaxed in r²SCAN+rVV10, in Cartesian Å, and without its 78 deepest atoms.", "cell": [[11.325, 0.0, 0.0], [0.0, 10.247, 0.0], [0.0, 0.0, 35.0]], "added": ["F 9.43 8.17 18.15", "F 5.65 8.17 18.15", "F 7.54 3.05 18.15", "F 1.88 8.17 18.15", "F 11.32 3.05 18.15", "F 3.77 3.05 18.15", "F 5.65 4.32 12.40", "F 9.43 4.32 12.40", "F 11.32 9.44 12.40", "F 1.88 4.32 12.40", "F 3.77 9.44 12.40", "F 7.54 9.44 12.40"], "others": ["F 1.88 0.26 16.98", "F 9.43 0.26 16.98", "F 5.65 0.26 16.98", "F 7.54 5.39 16.98", "F 3.77 5.39 16.98", "F 11.32 5.39 16.98", "Ti 7.54 3.50 16.48", "Ti 9.43 8.63 16.48", "Ti 5.65 8.63 16.48", "Ti 1.88 8.63 16.48", "Ti 11.32 3.50 16.48", "Ti 3.77 3.50 16.48", "O 3.77 8.34 16.15", "O 9.43 3.21 16.15", "O 7.54 8.34 16.15", "O 1.88 3.21 16.15", "O 11.32 8.34 16.15", "O 5.65 3.22 16.15", "O 11.32 1.72 15.60", "O 5.65 6.85 15.60", "O 3.77 1.72 15.60", "O 1.88 6.85 15.60", "O 7.54 1.72 15.60", "O 9.43 6.85 15.60", "Ti 3.77 6.56 15.27", "Ti 11.32 6.56 15.27", "Ti 1.88 1.43 15.27", "Ti 5.65 1.43 15.27", "Ti 9.43 1.43 15.27", "Ti 7.54 6.56 15.27", "F 3.77 4.66 14.75", "F 1.88 9.79 14.75", "F 11.32 4.66 14.75", "F 5.65 9.79 14.75", "F 9.43 9.79 14.75", "F 7.54 4.66 14.75", "O 1.88 1.93 13.55", "O 5.65 1.93 13.55", "O 11.32 7.05 13.55", "O 3.77 7.05 13.55", "O 9.43 1.93 13.55", "O 7.54 7.05 13.55", "Ti 3.77 7.53 11.82", "Ti 11.32 7.53 11.82", "Ti 1.88 2.41 11.82", "Ti 5.65 2.41 11.82", "Ti 9.43 2.41 11.82", "Ti 7.54 7.53 11.82", "O 11.32 2.13 11.52", "O 9.43 7.25 11.52", "O 1.88 7.25 11.52", "O 7.54 2.13 11.52", "O 3.77 2.13 11.52", "O 5.65 7.25 11.52", "O 3.77 5.75 10.99", "O 1.88 0.62 10.99", "O 7.54 5.75 10.99", "O 11.32 5.75 10.99", "O 9.43 0.63 10.99", "O 5.65 0.62 10.99", "Ti 1.88 5.41 10.74", "Ti 9.43 5.41 10.74", "Ti 5.65 5.41 10.74", "Ti 7.54 0.29 10.74", "Ti 11.32 0.29 10.74", "Ti 3.77 0.29 10.74", "O 9.43 3.57 10.10", "O 1.88 3.57 10.10", "O 5.65 3.57 10.10", "O 7.54 8.69 10.10", "O 11.32 8.69 10.10", "O 3.77 8.69 10.10"]}, "run_times": ["r²SCAN+rVV10 relaxation of the starting surface in our DFT code, with other functionals' single points (156 atoms): 939 s on 16 vCPUs (AMD EPYC).", "r²SCAN+rVV10 relaxations of a gas in our DFT code, with other functionals' single points, 5 runs (2 to 5 atoms): 143 to 1,851 s each on 8 vCPUs (AMD EPYC).", "relaxations with the treatment undone, on the learned potential PET-MAD-S (1.6): 169 s on 16 vCPUs (Intel Xeon).", "HSE06 single points in our DFT code, from r²SCAN+rVV10's states, 2 runs (156 to 162 atoms): 67 to 111 s each on one H100.", "basin hopping on the learned potentials PET-MAD-XS and PET-MAD-S (1.6), 2 runs (162 atoms): 4,946 to 6,624 s each on 16 vCPUs (AMD EPYC, Intel Xeon).", "random changes to structures, with no calculation: 14 s on 4 vCPUs (Intel Xeon).", "relaxations with a learned potential, and not DFT (162 atoms): 28 s on one shared H100.", "r²SCAN+rVV10 relaxations of a coverage's candidates in our DFT code, with other functionals' single points (162 atoms): 3,100 s on 16 vCPUs (AMD EPYC).", "r²SCAN+rVV10 relaxations of the surfaces that products leave behind, in our DFT code, with other functionals' single points (157 atoms): 2,348 s on 16 vCPUs (Intel Xeon)."]}